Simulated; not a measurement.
{"formula": "Rb2CuCl5", "space_group": "I4mm", "property": "effective masses", "method": {"name": "r²SCAN+rVV10 without spin–orbit coupling or phonons, as the bare bands' conductivity masses, averaged over each edge's carriers at 300 K", "program": "The DFT code and BoltzTraP2 26.3.1"}, "notes": ["A carrier's mass is the harmonic mean over directions.", "The distance to the next band is the least at one k-point, among the states within 0.1 eV of the edge.", "Values are capped at 50 mₑ. A heavier mass is only rough, and the interpolation's noise can make it far too light.", "Coordinates of k are in the reciprocal axes of the conventional cell."], "caution": "Some of these results are doubtful; see the notes after them.", "values": {"electron_mass_mₑ": 7.5, "electron_masses_by_direction_mₑ": {"in the ab plane": 5.2, "along c": "over 50"}, "electron_density_of_states_mass_mₑ": 9.4, "effective_density_of_conduction_states_at_300_K_per_cm3": 7.3e+20, "conduction_bottom_at": "zone-boundary point k = (0.5, 0.5, 0.5)", "distance_to_the_next_conduction_band_eV": 4.27, "hole_mass_mₑ": 2.6, "hole_masses_by_direction_mₑ": {"in the ab plane": 3.3, "along c": 1.8}, "hole_density_of_states_mass_mₑ": 3.5, "effective_density_of_valence_states_at_300_K_per_cm3": 1.7e+20, "valence_top_at": "Γ", "distance_to_the_next_valence_band_eV": 0.3}, "structure": {"cell": {"a": 6.986, "c": 9.195}, "sites": [["Rb", "4b", 0, 0.5, 0], ["Cu", "2a", 0, 0, 0.2236], ["Cl", "2a", 0, 0, 0.9499], ["Cl", "8c", 0.2226, 0.2226, 0.2537]], "relaxed_in": "r²SCAN+rVV10", "starting_structure": "a calculated one from the Alexandria database"}, "ground_state": {"method": "r²SCAN+rVV10", "program": "dft", "energy_above_hull_meV_per_atom": 33, "magnetic_order": "none"}, "notes_on_the_results": {"notes": ["Electrons, whose edge lies at the zone-boundary point k = (0.5, 0.5, 0.5): 5.16 mₑ in the ab plane and 77 along c, with a harmonic mean of 7.49. Their density-of-states mass, with all bands and valleys, is 9.42 mₑ. At the edge's own wavevector, the next band lies 5.79 eV higher. Among the states within 0.1 eV of the edge, that vertical distance falls to about 4.27 eV.", "The gap of these bands, 0.44 eV, is well under HSE06's with spin–orbit coupling, 1.11, but HSE06 can overstate the gaps of such compounds, so either may be the nearer.", "The remaining notes are on the crystal's structure and ground state.", "In r²SCAN+rVV10, a gap as narrow as this crystal's is often half the real one, or less."], "on_the_method": {"known_error": "We have no test on bands as narrow as its electrons', whose masses depend strongly on the functional, and whose real carriers often hop as small polarons."}}, "run_times": {"this_property": ["r²SCAN+rVV10 single point with band energies (8 atoms, 5×5×5 k-mesh, bands at 30 k-points): 13 s on 4 vCPUs (Intel Xeon).", "r²SCAN+rVV10 single point with band energies, 4 runs (8 atoms, 5×5×5 k-mesh): from 10 s (bands at 209 k-points) to 17 s (bands at 320 k-points) on 16 vCPUs, summing to 53 s.", "BoltzTraP2, band interpolation and Boltzmann transport (8 atoms, 4 bands, 361 irreducible k-points): 5 s on 4 vCPUs (AMD EPYC).", "Together these used 15 vCPU-minutes."]}}